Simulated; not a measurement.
{"formula": "InSn2S3", "space_group": "Immm", "property": "optical response and colour of a metal", "method": {"name": "r²SCAN", "program": "dft", "known_error": "In our tests on 21 metals, its reflectance near 633 nm missed the measured one by 4 percentage points in the median, but by 19 to 28 in copper, TiN and AuAl₂, and in an earlier test by 38 in VN."}, "notes": ["The spectrum is that of independent particles, without local fields or spin–orbit coupling. The free electrons' damping isn't calculated, but taken as 0.1 eV. The transitions between bands are smeared by 0.1 eV, and their lifetimes, which would smooth peaks and dips, are left out.", "A reflectance is a flat surface's at normal incidence, and the colour is that of its mirror reflection in daylight. They and ε are means over polarisations. The film is free-standing and has that mean ε, and the sunlight is AM1.5G. The sphere is far smaller than the wavelength, and a value for a range is a mean over photon energy.", "The lowest plasmon is taken as the first energy at which ε₁ rises through zero with an ε₂ under 2, or under 5 if that zero is sharp. The strongest peak of energy loss can lie far higher. Over 8 eV ε₁ often grazes zero, so the plasmon can be many eV wide, and another zero could have counted. Its energy hasn't been tested against measurement."], "values": {"unscreened_plasma_energy_of_free_electrons_eV": 3.26, "least_unscreened_plasma_energy_over_polarisations_eV": 2.97, "polarisation_of_plasmon_and_onset": "along b", "lowest_plasmon_eV": 15.51, "interband_onset_eV": 0.67, "reflectance_percent": {"450 nm": 47, "550 nm": 48, "633 nm": 46, "650 nm": 46}, "permittivity_at_633_nm": {"ε1": 12, "ε2": 17}, "interband_ε2": {"0.5 eV": 1.4, "0.75 eV": 6.1, "1 eV": 34, "1.25 eV": 13, "1.5 eV": 12, "2 eV": 17, "3 eV": 18, "5 eV": 7.3}, "colour_CIELAB": {"L*": 75, "a*": -3, "b*": 0, "C*": 3}, "sunlight_absorbed_by_an_opaque_piece_percent": 53, "daylight_through_a_10_nm_film_percent": 23, "width_of_hyperbolic_range_eV": 0.03, "absorption_of_a_small_sphere_in_water_um2_per_um3": {"400 to 700 nm": 11, "700 to 1350 nm": 5.2}, "mean_interband_ε2_from_800_to_2500_nm": 14}, "structure": {"cell": {"a": 4.064, "b": 5.731, "c": 12.289}, "sites": [["In", "2a", 0, 0, 0], ["Sn", "4i", 0, 0, 0.3322], ["S", "2d", 0.5, 0, 0.5], ["S", "4j", 0.5, 0, 0.164]], "relaxed_in": "r²SCAN", "starting_structure": "a calculated one from the Alexandria database"}, "ground_state": {"method": "r²SCAN", "program": "dft", "energy_above_hull_meV_per_atom": 146, "magnetic_order": "none"}, "notes_on_the_results": {"notes": ["The free electrons' plasma energy is 3.26 eV (3.0 along a, 3.7 along b and 3.1 along c). The plasmon is given for light polarised along b, where the crystal conducts best. That polarisation's ε₁ first rises through zero at 0.67 eV, but with an ε₂ of 5.4 that is too damped to count as a plasmon. The lowest zero that is sharp, or has little loss, is the plasmon at 15.51 eV.", "Up to 8 eV, the mean ε₂ of the transitions between bands has local peaks of 34 at 1.0 eV, 21 at 2.4 eV and 20 at 3.2 eV. For light polarised along b, the ε₂ of the transitions between bands first reaches 1 at 0.67 eV. A clear window, in which it stays under 1 just above the plasmon, is looked for only where the plasmon lies under 5 eV.", "Between 0.5 and 5 eV, a small sphere of it in water absorbs with its most prominent peak at 1.27 eV, where its cross-section for each volume is 7.9 μm² per μm³ and ε is 0.53 + 14i for the polarisation that absorbs most. By 5 eV that cross-section has risen further, to 73. The sphere's plasmon needs ε₁ near −3.5 and a small ε₂.", "From 3.11 eV to 3.33 eV, ε₁ is negative for one polarisation and positive for another, and that is the widest of several such stretches. But to count as hyperbolic it has to be larger in size than ε₂ in both, and no such range is 0.05 eV wide. Within that stretch it comes nearest at 3.26 eV, where ε is −0.44 + 22i along a, −2.5 + 18i along b and 2.9 + 22i along c."]}, "run_times": {"this_property": ["r²SCAN single point with independent-particle optics (6 atoms, 432 k-points, 71 bands, k·p interpolation between the k-points): 44 s on 4 vCPUs (AMD EPYC)."]}}